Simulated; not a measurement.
{"formula": "La2SnGe", "space_group": "P2_1/m", "property": "Mössbauer parameters", "of": {"nucleus": "119Sn"}, "method": {"name": "r²SCAN", "program": "dft", "known_error": "In our tests its isomer shifts missed 27 measured ones by 0.12 mm/s on average, and its splittings were typically a quarter off, and too large for tin(II)."}, "notes": ["The parameters are for atoms at rest. Velocities are for the γ ray of 23.87 keV. The splitting has the sign of eQVzz, for the excited level's tabulated quadrupole moment Q of −132 mb (Stone, IAEA, INDC(NDS)-0833, 2021).", "The isomer shift is against CaSnO₃ or SnO₂, from the density at the nucleus by a straight line that is fitted to the measured shifts of 27 sites. How well it ranks similar crystals hasn't been tested.", "Spin–orbit coupling is left out, which can move the gradients at and beside Sn. In our tests it moved some heavy elements' by next to nothing, and Bi's in Bi₂Se₃ by over half."], "structure": {"cell": {"a": 6.323, "b": 4.269, "c": 9.212, "beta": 107.09}, "sites": [["La", "2e", 0.1951, 0.25, 0.4238], ["La", "2e", 0.7176, 0.25, 0.9382], ["Sn", "2e", 0.6274, 0.25, 0.2893], ["Ge", "2e", 0.1225, 0.25, 0.7932]], "relaxed_in": "r²SCAN", "starting_structure": "a calculated one from the Alexandria database"}, "values": {"sites": {"Sn": {"isomer_shift_mm_per_s": 1.97, "quadrupole_splitting_mm_per_s": 1.56, "Vzz_1e21_V_per_m2": -17.9, "asymmetry": 0.55, "Vzz_axis": "at 90° to its shortest bond (to Ge)"}}}, "ground_state": {"method": "r²SCAN", "program": "dft", "energy_above_hull_meV_per_atom": 23, "magnetic_order": "none"}, "notes_on_the_results": {"notes": ["By Löwdin's projections, Sn's valence shell holds 1.36 s and 2.87 p electrons, of which the p orbital along the axis of Vzz holds 1.10 electrons, and the two across it 0.88 each on average. These counts move charge from anions to cations, so they compare only between sites with like neighbours, and to about 0.03 electron. In our tests such counts followed large changes of a gradient, but not always those of about 10%. In a few test crystals an s electron was worth about +3.6 mm/s of shift, and a p electron −0.4."]}, "run_times": {"this_property": ["r²SCAN single point with electric field gradients, 2 runs (8 atoms): 21 s (864 k-points) and 40 s (1,680 k-points) on 16 vCPUs (AMD EPYC).", "r²SCAN single point (8 atoms, 378 k-points): 13 s on 16 vCPUs (AMD EPYC).", "Together these used 20 vCPU-minutes."]}}